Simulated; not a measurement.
{"formula": "VGe2", "space_group": "Fddd", "property": "relaxed structure and formation energy", "method": {"name": "r²SCAN", "program": "dft", "known_error": "On magnetic metals in our tests, it missed measured formation enthalpies by 0.08 eV per atom and volumes by 2% on average. Its competing phases and elements may have used any of our builds. Put on one zero, their energies agreed within 0.13 meV per atom in nine of ten, but about one magnetic run in fifty ended in another state."}, "notes": ["A learned potential took the relaxation's first steps, and DFT finished it. No distortion of lower symmetry was looked for, except any that an order of spins or orbitals brings, so the crystal may be unstable against one.", "The hull is built from a list of measured and predicted phases of these elements, in the same method. Most of those were relaxed by a learned potential and then loosely by DFT, which in a few left the potential's cell as it was.", "In our tests the cohesive energies of 22 transition metals missed by 0.4 eV per atom on average, and a compound carries its elements' errors in proportion.", "The states at the Fermi level are averaged over about 0.1 eV.", "The formation energy is relative to bcc V and diamond Ge.", "r²SCAN can give a metal moments that are too large, or that the real one lacks, and can choose the wrong order."], "values": {"formation_energy_eV_per_atom": -0.096, "energy_above_hull_meV_per_atom": 129, "cohesive_energy_eV_per_atom": 4.24, "band_gap_eV": 0.0, "states_at_fermi_level_per_eV_per_atom": 0.44, "unenhanced_sommerfeld_coefficient_mJ_per_K2_per_mol_of_atoms": 1.03, "density_g_per_cm3": 7.41, "volume_Å3_per_atom": 14.65, "magnetic_order": "ferromagnetic", "kind_of_order_is_decided_in_this_method": true, "net_moment_μB_per_formula_unit": 0.77, "dimensions_of_bonding": 3, "is_polar": false, "nearest_neighbours_Å": {"V–Ge": 2.56}, "neighbours": {"V": "10 Ge (4 at 2.56 and 6 at 2.81 Å) and 4 V at 3.25 Å", "Ge": "5 V (2 at 2.56 and 3 at 2.81 Å) and 5 Ge (2 at 2.57, 2 at 2.79 and 1 at 2.85 Å)"}, "lowest_mixture_of_other_formulas": [{"formula": "V5Ge3", "space_group": "I4/mcm", "share_of_atoms": 0.533, "formation_energy_eV_per_atom": -0.422, "structure_is_from": "the Materials Project"}, {"formula": "Ge", "share_of_atoms": 0.467}], "energy_above_that_mixture_meV_per_atom": 129}, "structure": {"origin_choice": 2, "cell": {"a": 4.842, "b": 8.47, "c": 8.573}, "sites": [["V", "8a", 0.125, 0.125, 0.125], ["Ge", "16f", 0.125, 0.4569, 0.125]], "relaxed_in": "r²SCAN", "before_relaxation": {"source": "a calculated one from the Alexandria database", "space_group": "Fddd", "origin_choice": 2, "cell": {"a": 4.856, "b": 8.516, "c": 8.632}, "sites": [["V", "8a", 0.125, 0.125, 0.125], ["Ge", "16f", 0.125, 0.4586, 0.125]]}}, "notes_on_the_results": {"notes": ["Another structure of this formula, one from the Materials Project in space group P6_222, lies 34 meV per atom below the crystal. That structure has a formation energy of −0.130 eV per atom and 14.4 Å³ per atom, and is listed with 9 atoms in its primitive cell. On its own mesh of k-points, that structure's gap is zero in r²SCAN."]}, "run_times": {"relaxation_and_ground_state": ["The learned potential PET-OMat, first guess at the structure, which DFT may not use (6 atoms): 7 s on 4 vCPUs (AMD EPYC).", "r²SCAN single point, 5 runs (6 atoms): from 6 s (8×8×8 k-mesh, light settings) to 31 s (8×8×8 k-mesh, spin-polarised, light settings) on 4 vCPUs (Intel Xeon), summing to 77 s.", "r²SCAN single point, 10 runs (spin-polarised): from 12 s (12 atoms, 256 k-points, light settings) to 47 s (12 atoms, 600 k-points) on 16 vCPUs, summing to 4.6 min.", "r²SCAN relaxation, 4 runs (spin-polarised): from 13 s (6 atoms, 432 k-points, 6 steps) to 1.7 min (24 atoms, 120 k-points, 6 steps) on 16 vCPUs (Intel Xeon), summing to 2.9 min.", "r²SCAN single point with band energies, 3 runs (6 atoms, 1,200 k-points, spin-polarised): from 15 s (bands at 34 k-points) to 25 s (bands at 428 k-points) on 16 vCPUs (Intel Xeon), summing to 56 s.", "Together these used 2.3 vCPU-hours."]}}